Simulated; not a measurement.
{"formula": "AlTeS3", "space_group": "P2_1/c", "property": "phonon spectrum", "method": {"name": "harmonic phonons by finite displacements in r²SCAN+rVV10", "program": "The DFT code for the forces and phonopy 4.13 for the interpolation, with our own scripts for the force constants and sums", "known_error": "In our tests of r²SCAN on insulators without moments, the highest optical frequency at Γ, without any longitudinal shift, was typically 1.3% from the measured one (91 crystals) and the entropy at 298 K 1.2% (62), with nine in ten within about 6 and 4%, but one soft polar mode was 30% too low."}, "notes": ["The force constants are from frozen waves at 8 distinct wavevectors, on a superlattice that is at least 13 Å across.", "The LO–TO splitting is from Born charges and ε∞ found by perturbation theory with r²SCAN.", "The optical frequencies at Γ are without the shift of the longitudinal modes.", "The sums over the modes are given whether or not the crystal survives to each temperature, and leave out anharmonicity and thermal expansion.", "An instability between the calculated wavevectors could be missed, as could a weak one to a uniform strain.", "The Debye temperature is that of a Debye spectrum with the same mean frequency, and can lie far from the usual one, which rests on the sound waves.", "Wavevectors q are in the reciprocal axes of the conventional cell.", "The values leave out spin–orbit coupling."], "caution": "Some of these results are doubtful; see the notes after them.", "structure": {"cell": {"a": 6.879, "b": 11.787, "c": 6.838, "beta": 115.53}, "sites": [["Al", "4e", 0.0996, 0.2252, 0.4592], ["Te", "4e", 0.2455, 0.5145, 0.6794], ["S", "4e", 0.1209, 0.7399, 0.8814], ["S", "4e", 0.2486, 0.0487, 0.5126], ["S", "4e", 0.381, 0.1494, 0.0758]], "relaxed_in": "r²SCAN+rVV10", "starting_structure": "a calculated one from the Alexandria database"}, "values": {"has_imaginary_modes": false, "highest_frequency_cm-1": 514, "optical_frequencies_at_gamma_cm-1": [43, 45, 50, 60, 64, 67, 70, 76, 76, 80, 93, 95, 96, 105, 107, 109, 119, 119, 121, 127, 132, 133, 142, 144, 147, 159, 165, 172, 177, 183, 188, 228, 228, 298, 305, 314, 315, 322, 323, 335, 342, 347, 350, 360, 361, 400, 402, 405, 430, 456, 458, 460, 463, 485, 485, 488, 505], "highest_longitudinal_frequency_at_gamma_cm-1": 510, "frequencies_at_zone_boundary_cm-1": {"q = (0, 1/2, 0)": [27, 27, 28, 28, 49, 49, 60, 60, 69, 69, 79, 79, 89, 89, 90, 90, 106, 106, 115, 115, 122, 122, 130, 130, 138, 138, 150, 150, 162, 162, 180, 180, 190, 190, 229, 229, 301, 301, 314, 314, 324, 324, 341, 341, 350, 350, 361, 361, 403, 403, 434, 434, 457, 457, 463, 463, 487, 487, 496, 496], "q = (1/2, 0, 0)": [29, 37, 46, 50, 51, 60, 61, 62, 64, 67, 78, 85, 90, 94, 94, 106, 108, 113, 113, 115, 126, 127, 129, 135, 140, 143, 145, 150, 164, 167, 173, 178, 184, 189, 227, 228, 302, 306, 316, 317, 320, 320, 336, 342, 347, 349, 361, 363, 402, 402, 405, 416, 456, 459, 459, 462, 486, 487, 487, 514], "q = (0, 0, 1/2)": [35, 35, 47, 47, 58, 58, 68, 68, 72, 72, 75, 75, 98, 98, 103, 103, 107, 107, 119, 119, 125, 125, 130, 130, 143, 143, 162, 162, 170, 170, 175, 175, 213, 213, 217, 217, 305, 305, 307, 307, 332, 332, 334, 334, 352, 352, 355, 355, 402, 402, 409, 409, 460, 460, 464, 464, 487, 487, 493, 493], "q = (1/2, 0, 1/2)": [35, 35, 46, 46, 53, 53, 62, 62, 71, 71, 87, 87, 94, 94, 101, 101, 109, 109, 113, 113, 119, 119, 127, 127, 140, 140, 157, 157, 171, 171, 178, 178, 212, 212, 213, 213, 301, 301, 303, 303, 328, 328, 333, 333, 352, 352, 353, 353, 400, 400, 414, 414, 459, 459, 473, 473, 487, 487, 490, 490], "q = (1/2, 1/2, 0)": [36, 36, 48, 48, 53, 53, 61, 61, 64, 64, 83, 83, 96, 96, 99, 99, 111, 111, 113, 113, 129, 129, 132, 132, 138, 138, 149, 149, 163, 163, 180, 180, 186, 186, 228, 228, 304, 304, 315, 315, 322, 322, 341, 341, 348, 348, 361, 361, 402, 402, 410, 410, 458, 458, 461, 461, 486, 486, 500, 500], "q = (1/2, 1/2, 1/2)": [38, 38, 46, 46, 53, 53, 64, 64, 65, 65, 89, 89, 90, 90, 103, 103, 107, 107, 111, 111, 119, 119, 130, 130, 143, 143, 153, 153, 169, 169, 180, 180, 212, 212, 215, 215, 301, 301, 303, 303, 329, 329, 330, 330, 352, 352, 355, 355, 401, 401, 412, 412, 462, 462, 471, 471, 486, 486, 490, 490], "q = (0, 1/2, 1/2)": [40, 40, 49, 49, 58, 58, 60, 60, 69, 69, 82, 82, 88, 88, 102, 102, 116, 116, 118, 118, 127, 127, 130, 130, 145, 145, 160, 160, 167, 167, 178, 178, 214, 214, 215, 215, 305, 305, 308, 308, 331, 331, 333, 333, 354, 354, 354, 354, 403, 403, 407, 407, 461, 461, 463, 463, 488, 488, 492, 492]}, "dispersion_cm-1": {"(ζ, 0, 0)": {"ζ = 0": [0, 0, 0, 43, 45, 50, 60, 64, 67, 70, 77, 80, 93, 94, 95, 98, 105, 107, 111, 119, 119, 121, 127, 132, 133, 142, 145, 151, 159, 165, 172, 177, 183, 188, 228, 228, 303, 305, 314, 315, 323, 323, 335, 342, 347, 349, 361, 364, 400, 402, 405, 430, 456, 458, 460, 463, 485, 485, 488, 507], "ζ = 1/4*": [21, 25, 34, 46, 48, 55, 58, 62, 62, 67, 75, 83, 89, 90, 100, 104, 104, 107, 112, 116, 121, 126, 129, 134, 136, 145, 146, 149, 161, 166, 174, 175, 184, 187, 226, 228, 302, 305, 315, 316, 322, 323, 334, 341, 346, 351, 358, 364, 400, 403, 405, 417, 456, 459, 460, 462, 486, 486, 488, 510], "ζ = 1/2": [29, 37, 46, 50, 51, 60, 61, 62, 64, 67, 78, 85, 90, 94, 94, 106, 108, 113, 113, 115, 126, 127, 129, 135, 140, 143, 145, 150, 164, 167, 173, 178, 184, 189, 227, 228, 302, 306, 316, 317, 320, 320, 336, 342, 347, 349, 361, 363, 402, 402, 405, 416, 456, 459, 459, 462, 486, 487, 487, 514]}, "(0, ζ, 0)": {"ζ = 0": [0, 0, 0, 44, 49, 50, 60, 64, 67, 70, 76, 77, 84, 93, 95, 96, 106, 107, 109, 119, 121, 125, 127, 132, 133, 144, 147, 154, 159, 165, 177, 183, 188, 190, 228, 229, 298, 305, 314, 315, 322, 323, 340, 342, 347, 356, 360, 361, 400, 405, 430, 439, 456, 458, 462, 463, 485, 488, 488, 505], "ζ = 1/4*": [13, 15, 25, 40, 42, 54, 59, 61, 69, 70, 75, 79, 86, 92, 92, 93, 106, 107, 111, 117, 120, 125, 128, 131, 134, 143, 147, 153, 160, 164, 178, 182, 188, 190, 229, 229, 299, 304, 314, 315, 323, 323, 340, 342, 347, 354, 360, 361, 401, 404, 431, 438, 456, 458, 462, 463, 486, 488, 490, 502], "ζ = 1/2": [27, 27, 28, 28, 49, 49, 60, 60, 69, 69, 79, 79, 89, 89, 90, 90, 106, 106, 115, 115, 122, 122, 130, 130, 138, 138, 150, 150, 162, 162, 180, 180, 190, 190, 229, 229, 301, 301, 314, 314, 324, 324, 341, 341, 350, 350, 361, 361, 403, 403, 434, 434, 457, 457, 463, 463, 487, 487, 496, 496]}, "(0, 0, ζ)": {"ζ = 0": [0, 0, 0, 43, 45, 50, 61, 64, 67, 70, 77, 80, 91, 93, 95, 96, 105, 107, 109, 119, 119, 121, 127, 132, 133, 142, 145, 152, 159, 165, 172, 177, 183, 188, 228, 228, 305, 305, 314, 315, 323, 329, 335, 342, 347, 349, 361, 361, 401, 402, 405, 430, 456, 460, 463, 464, 485, 485, 488, 505], "ζ = 1/4*": [9, 22, 38, 40, 53, 55, 64, 64, 69, 75, 78, 79, 90, 93, 95, 100, 110, 114, 118, 119, 122, 124, 129, 135, 137, 141, 144, 160, 161, 164, 175, 180, 185, 196, 224, 225, 303, 304, 312, 316, 326, 332, 333, 338, 349, 352, 352, 359, 400, 402, 407, 414, 458, 459, 462, 469, 482, 487, 491, 498], "ζ = 1/2": [35, 35, 47, 47, 58, 58, 68, 68, 72, 72, 75, 75, 98, 98, 103, 103, 107, 107, 119, 119, 125, 125, 130, 130, 143, 143, 162, 162, 170, 170, 175, 175, 213, 213, 217, 217, 305, 305, 307, 307, 332, 332, 334, 334, 352, 352, 355, 355, 402, 402, 409, 409, 460, 460, 464, 464, 487, 487, 493, 493]}}, "density_of_states": {"bin_width_cm-1": 40, "percent_of_modes": [4, 14, 15, 14, 9, 4, 0, 7, 12, 1, 6, 7, 7]}, "mean_frequency_cm-1": 226, "mean_frequency_by_element_cm-1": {"Al": 328, "Te": 108, "S": 230}, "debye_temperature_of_the_mean_frequency_K": 433, "widest_gap_cm-1": 69, "branch_groups": [{"branches": 36, "range_cm-1": [0, 229], "kinetic_energy_percent": {"S": 57, "Te": 30, "Al": 13}}, {"branches": 12, "range_cm-1": [298, 365], "kinetic_energy_percent": {"S": 86, "Te": 10}}, {"branches": 4, "range_cm-1": [399, 439], "kinetic_energy_percent": {"Al": 54, "S": 45}}, {"branches": 8, "range_cm-1": [454, 514], "kinetic_energy_percent": {"Al": 59, "S": 40}}], "zero_point_energy_meV_per_atom": 41.9, "vibrational_free_energy_meV_per_atom": {"50 K": 41, "100 K": 37, "200 K": 19, "298 K": -9, "600 K": -134, "1000 K": -359}, "vibrational_entropy_J_per_K_mol_atoms": {"50 K": 4.6, "100 K": 11.5, "200 K": 22.8, "298 K": 31.1, "600 K": 47.4, "1000 K": 59.9}, "isochoric_heat_capacity_J_per_K_mol_atoms": {"50 K": 7.2, "100 K": 13.1, "200 K": 19.4, "298 K": 22.0, "600 K": 24.1, "1000 K": 24.6}, "isochoric_specific_heat_at_298_K_J_per_g_K": 0.438, "mean_on_site_force_constant_N_per_m": {"Al": 211, "Te": 146, "S": 134}, "rms_displacement_along_one_axis_at_298_K_Å": null, "rms_displacement_along_one_axis_at_0_K_Å": null, "rms_displacement_by_axis_at_298_K_Å": null}, "ground_state": {"method": "r²SCAN+rVV10", "program": "dft", "energy_above_hull_meV_per_atom": 67, "magnetic_order": "none"}, "notes_on_the_results": {"notes": ["No mode is imaginary at the wavevectors that were calculated. Between them the interpolation dips to 7i cm⁻¹ in a few modes, which is probably its own error. Calculated directly at q = (0, 0, 1/6), where it gave 6i, the lowest mode is 18 cm⁻¹.", "The zone's boundary is listed only where a wave doubles the cell. The softest mode there has 53% of its kinetic energy on Te and 37% on S.", "The displacements are unsettled and may be far off, and the sums at 50 to 200 K are less sure than the rest, since they rest on the longest waves, which the interpolation makes too soft.", "The dispersion's lines are in the reciprocal axes of the conventional cell, and run from Γ up to the wave that doubles the primitive cell. A point with * is interpolated, which is least sure for the lowest branches, and can make a real mode imaginary. At ζ = 0 the longitudinal modes have their shift for that direction. Here the interpolation may well make the lowest modes too soft.", "The remaining notes are on the crystal's structure and ground state.", "In r²SCAN+rVV10, a gap as narrow as this crystal's is often half the real one, or less."]}, "run_times": {"this_property": ["r²SCAN+rVV10 single point, 155 runs: from 12 s (20 atoms, 128 k-points) to 5.3 min (120 atoms, 18 k-points) on 16 vCPUs, summing to 2.9 h.", "r²SCAN DFPT permittivity and Born charges with their ground state (20 atoms, 90 k-points, 288-point k-mesh for the density and further k-points of its own for the field's response): 3.6 min on 16 vCPUs (Intel Xeon).", "phonopy, phonon spectrum and thermal properties from given force constants (20 atoms): 11 s on 4 vCPUs (Intel Xeon).", "phonopy, phonon density of states from given force constants (20 atoms): 3 s on 4 vCPUs (Intel Xeon).", "phonopy, phonon dispersion from given force constants (20 atoms): 2 s on 4 vCPUs (Intel Xeon).", "Together these used 47 vCPU-hours."]}}